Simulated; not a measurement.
{"formula": "CdCr2O4", "space_group": "Fd-3m", "property": "the optical frequencies, with the atoms that move in each", "method": {"name": "lattice dynamics at Γ, starting from the crystal as relaxed in PBE0", "program": "our DFT code", "run_in": "PBE0", "as_run": ["Our DFT code calculated the vibrations at Γ by perturbation theory in PBE0, for the relaxed crystal, in its magnetic order and averaged over that order's domains. The force constants come from a coarser k-mesh than usual, on which soft polar vibrations come out too soft."], "in_general": "The harmonic frequencies at the zone centre of the primitive cell are calculated in the ground state's own method and magnetic order, for a metal or an insulator. They leave out the longitudinal shift, anharmonicity and the rest of the zone, so they can't show that a crystal is stable. Against 15 or more crystals' measurements, r²SCAN's and HSE06's highest frequency was typically 2 or 3% off, more if soft. Our DFT code gives the force constants, or VASP the forces on displaced atoms, from which our own scripts take them. The scripts impose the crystal's symmetry and the acoustic sum rule, and find the modes."}, "notes": ["Our DFT code calculated the vibrations at Γ by perturbation theory in PBE0, for the relaxed crystal, in its magnetic order and averaged over that order's domains. The force constants come from a coarser k-mesh than usual, on which soft polar vibrations come out too soft."], "structure": {"origin_choice": 2, "cell": {"a": 8.597}, "sites": [["Cd", "8a", 0.125, 0.125, 0.125], ["Cr", "16d", 0.5, 0.5, 0.5], ["O", "32e", 0.2686, 0.2686, 0.2686]], "relaxed_in": "PBE0", "starting_structure": "a measured one from the Crystallography Open Database"}, "values": {"lowest_optical_vibration_at_Γ_in_cm⁻¹": 135, "highest_vibration_at_Γ_without_the_longitudinal_shift_in_cm⁻¹": 706}, "notes_on_the_results": {"notes": ["Optical vibrations at Γ in cm⁻¹, each with the element that has the largest share of its kinetic energy: 135 (×3, 97% Cd), 155 (×3, 53% Cd), 208 (×3, 75% Cr), 312 (×2, 100% Cr), 369 (×3, 84% Cr), 404 (×3, 100% O), 421 (×3, 75% O), 447 (×2, 100% O), 458 (×3, 68% O), 469 (99% Cr), 470 (×2, 100% O), 500 (×3, 98% O), 603 (×3, 84% O), 606 (×3, 99% O), 672 (99% O), 706 (100% O). In a polar crystal these are the transverse frequencies.", "Each element's frequency in cm⁻¹, if one of its atoms moved in every primitive cell, all in step, with the other atoms held, as a root mean square over sites and directions: Cd 162, Cr 339 and O 497. The root mean square of all the frequencies at Γ, with the three acoustic ones as zero, is 422 cm⁻¹."]}, "run_times": {"this_calculation": ["Our DFT code, PBE0 DFPT Γ-point phonons with their ground state (28 atoms, 18 k-points, spin-polarised): 53 min on 32 vCPUs (AMD EPYC)."]}}